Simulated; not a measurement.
{"formula": "NbNi6Ge", "space_group": "P-6m2", "property": "orbital make-up of the electronic states", "method": {"name": "r²SCAN, with Löwdin's projections of the states", "program": "our DFT code", "known_error": "In our tests on 61 crystals, our DFT code and VASP agreed within 0.05 eV on a centre and 1 point on a share nine times in ten, but another choice of orbitals often changes a share by 10 to 60% of itself, and typically moves a centre by 0.1 eV, or by 0.3 for an early metal's d and 0.7 for a metal's p."}, "notes": ["Our DFT code projects the states on free atoms' orbitals, made orthogonal by Löwdin's method, and our own script averages over energy, so counts and shares are approximate.", "A shell's centre is the mean energy of the middle 80% of its filled states, over all its element's atoms, and its marks are the means around their 10% and 90% points. Its count includes its share of the bonds, so a formally empty shell has one too.", "Energies are from the Fermi level, and states are counted down to −12 eV, or −17 for Nb 4d, Ge 4s and Ge 4p. A shell may have gaps between its marks, so its centre is a mean and needn't be a level. Weight in a distant band can pull a mark far out, and the centre too.", "Densities of states are of both spins, and are converged to about 5%, except beside narrow peaks and in dips. Those at the Fermi level are averaged over about 0.1 eV, so beside a steep edge they take in its tail.", "The rest of the states lies in shells that aren't named, such as most elements' outer s, or in no orbital, as between the atoms. Most metals' empty p shells aren't projected on, so their neighbours' counts and shares take in part of that weight."], "structure": {"cell": {"a": 5.069, "c": 4.15}, "sites": [["Nb", "1a", 0, 0, 0], ["Ni", "3j", 0.5011, 0.4989, 0], ["Ni", "3k", 0.828, 0.172, 0.5], ["Ge", "1d", "1/3", "2/3", 0.5]], "relaxed_in": "r²SCAN", "starting_structure": "a calculated one from the Alexandria database"}, "values": {"filled_shells": {"Nb 4d": {"electrons_per_atom": 4.4, "centre_eV": -3.54, "lower_mark_eV": -5.6, "upper_mark_eV": -1.1}, "Ni 3d": {"electrons_per_atom": 8.9, "centre_eV": -2.26, "lower_mark_eV": -4.1, "upper_mark_eV": -0.8}, "Ge 4s": {"electrons_per_atom": 1.4, "centre_eV": -10.21, "lower_mark_eV": -11.4, "upper_mark_eV": -4.9}, "Ge 4p": {"electrons_per_atom": 3.1, "centre_eV": -5.0, "lower_mark_eV": -7.1, "upper_mark_eV": -1.9}}, "states_at_the_fermi_level_per_eV_per_atom": 0.35, "mean_states_per_eV_per_atom_in_ranges_from_the_fermi_level": {"−1.5 to 0 eV": 1.42, "−0.3 to 0 eV": 0.39, "0 to 0.3 eV": 0.54, "0 to 1.5 eV": 0.67}, "shares_at_the_fermi_level_percent": {"Ni 3d": 73, "Nb 4d": 9, "Ge 4p": 8, "Ge 4s": 1, "the rest": 9}, "states_at_the_fermi_level_per_eV_per_atom_of_its_element": {"Nb 4d": 0.26, "Ni 3d": 0.34, "Ge 4s": 0.024, "Ge 4p": 0.23}}, "ground_state": {"method": "r²SCAN", "program": "our DFT code", "energy_above_hull_meV_per_atom": 88, "magnetic_order": "none"}, "notes_on_the_results": {"notes": ["Within 1.5 eV of the Fermi level the density of states, per eV and atom and averaged over about 0.1 eV, is highest (2.73) at −1.20 eV. It stays above half of that from −2.68 to −1.02 eV, which reaches beyond those 1.5 eV. Within 1.5 eV of the Fermi level it is lowest (0.35) at −0.05 eV."]}, "run_times": {"this_property": ["Our DFT code, r²SCAN single point with density of states (8 atoms, 576 k-points, 3,600-point k-mesh for the density of states): 1.9 min on 4 vCPUs (Intel Xeon)."]}}